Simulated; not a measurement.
{"film": "amorphous In–Ga oxide (In:Ga = 1:2)", "defect": "one H in an oxygen vacancy", "method": "Plane-wave PAW DFT in VASP 6.6.1, with the potentials In_d, Ga_d_GW, Zn, O and H, at 450 eV, in a periodic amorphous cell of about 72 metal atoms, made self-consistent at the one k-point (¼, ¼, ¼). Each run begins with a rough one in PBEsol, which in a charged cell gives a BRMIX warning, as it starts from neutral atoms. Every run is a single point at a structure that r²SCAN relaxed in our DFT code, in a cell that a learned potential had quenched. A defect's structure is a minimum from a search about one site. It needn't be the lowest there, nor its charge the stable one. The cell has one defect for about 100 O, and a uniform background cancels any charge. Its O are matched to the perfect film's by the least movement, which also names any vacant site, and a distance from the defect is from the nearest of that site and its H. r²SCAN and LAK are meta-GGAs, and HSE06 is a screened hybrid. A shift is a core electron's binding energy, as XPS sees it, less its element's mean in the perfect cell. An initial-state shift has no hole, and is that of the depth of r²SCAN's 1s level, for the metals too. A shift with the hole comes from the cost in total energy of taking an electron from one atom's O 1s, In 3d, Ga 2p or Zn 2p shell and out of the cell, while the valence electrons relax, without spin, and the atoms and the other core electrons are held. That cost less the 1s level's depth is set against its mean over eight O, or two atoms of that metal, drawn at random from the perfect cell, and the difference is added to the initial-state shift. A defect's cell is aligned with the perfect one on the levels of the half of the atoms that lie furthest from the defect. The atoms described are any hydroxyl's O, the nearest metal to any H on metal and, where electrons are trapped, the nearby metal or pair of metals whose spheres gain most s electrons in r²SCAN. Beside an H, those must also match the metals that hold the electrons in our DFT code. If that leaves no O or no metal, the most changed one is added, which is that within 4 Å whose 1s level the defect moves most, up or down. In, Ga and Zn count as bonded to O within 2.65, 2.35 and 2.5 Å, and to H within 2.45, 2.2 and 2.25, and H to O within 1.3.", "film's_making": "The film is modelled by 8 cubic, periodic and stoichiometric cells of 180 atoms, with no surface and no hydrogen of their own. A learned potential cooled each from a melt, at 10 K/ps from 1,900 to 700 K, at no pressure. r²SCAN relaxed the cells to zero pressure, though a cube keeps a shear stress of about 1 GPa, and aged them: it put a vacancy (neutral, and +2) or a proton at each O, or a hydride beside each metal atom, relaxed, undid that and relaxed again, and kept any form that was over 0.04 eV lower with no O–O or metal–metal bond. A wider search can still find lower ones. A sputtered or ALD film isn't made so, and its structure may differ.", "known_errors": "An initial-state shift can have the wrong sign beside a defect: in our first 450 or so defects, r²SCAN's hole added 0.4 to 1.0 eV at a hydroxyl, and took 0.3 to 1.0 eV from a metal with trapped electrons, 0.2 ± 0.1 from a hydride's metal and 0.1 ± 0.2 from an O beside a vacancy. Beside a charged defect that was alone, with no free carriers, the shifts would be roughly 0.2 eV higher for each positive charge and lower for each negative one, which can be 100% of them, and that isn't added. The few drawn atoms leave the zero of the shifts with a hole unsure by about 0.04 eV, or 8% of a shift of 0.5 eV. In five defects' cells, a cutoff of 600 eV or four k-points moved r²SCAN's shifts by at most 0.01 eV, or 2% of their mean size. Between gases, such shifts were within about 5% of those of PySCF with all electrons, though each metal had only two or three gases. No larger cell was tried, and no second code has repeated a film.", "lab_check": "Against hydroxyls' measured O 1s shifts in eight crystalline hydroxides and oxyhydroxides, r²SCAN's were 14% (0.16 eV) off on average, mostly too small, which passes our bar of 25%. LAK's and HSE06's were 12% off. In amorphous InGaZnO₄, ZnGa₂O₄ and ZnAl₂O₄, seven separations of O 1s from a metal's line, less the same in that metal's own oxide, were 92% (0.23 eV) off in r²SCAN, which misses that bar, though the sources themselves scatter by 0.1 to 0.3 eV. The shifts of metal–metal bonds in GaSe and InSe had the right sign and were 33% too small, but are too few for a test. No shift at a vacancy or a hydride was checked.", "series": "XPS shifts: single H atoms in oxygen vacancies in amorphous In–Ga oxide (In:Ga = 1:2)", "cell": {"name": "cell 5, site 80", "atoms_with_no_defect": "In24 Ga48 O108", "side_Å": 13.04, "film's_density_g/cm³": 5.82}, "charge": "−1", "hydrogen_is": "H on metal", "metals_about_the_vacant_site_in_the_perfect_film": "In3Ga", "atoms_within_4_Å_of_the_defect_or_described_below,_by_their_numbers_in_this_cell,_xyz_in_Å": "the vacant site: 0.19 0.57 -0.30; H 179: 0.00 0.00 0.00; Ga 41: 1.26 0.35 1.09; In 9: -1.31 -1.23 -0.85; In 20: 1.19 0.68 -2.25; O 147: 2.43 0.28 -0.50; O 152: -0.05 1.46 2.03; O 167: 0.35 -1.39 -2.24; In 17: -1.82 2.18 0.50; O 136: -2.54 0.54 -0.72; O 156: 1.63 2.61 -1.37; O 122: -0.49 -2.65 0.49; Ga 61: 0.09 3.37 -0.68; O 134: 1.83 -1.31 1.74; O 81: -0.58 1.54 -3.14; O 158: 2.42 1.81 1.80; O 90: -3.06 -1.77 0.35; Ga 39: 0.90 -3.06 1.80; O 135: -2.24 -0.92 2.84; In 16: -2.60 1.14 -2.74; In 19: 3.55 2.22 -0.67; Ga 70: 1.10 3.12 2.33; O 159: -2.26 -1.09 -2.88; In 5: -1.00 0.58 3.66; Ga 24: -2.01 -2.62 2.04; O 83: 0.59 4.27 0.90; Ga 31: 1.83 -2.75 -2.12; O 93: -3.30 1.34 1.72; In 2: 3.81 -1.17 0.07", "about_this_form": ["Its H is bonded as at charge +1, and metals nearby trap the two further electrons. Except in Ga-rich films with no In, such forms nearly always lie over their site's form at +1 in HSE06, even with the Fermi level at the conduction edge.", "The film doesn't go back once this defect is undone, so its changes include a lasting rearrangement."], "atoms": [{"line": "O 1s of atom 167", "is": "the most changed O within 4 Å", "neighbours_(and_how_many_O_each_metal_has)": "Ga at 2.02 Å (5 O), Ga at 2.04 Å (5 O), In at 2.17 Å (5 O), In at 2.24 Å (5 O)", "from_the_defect_Å": 2.66, "in_the_perfect_film": "Ga at 1.91 Å (5 O), Ga at 1.94 Å (5 O), In at 2.15 Å (6 O)", "moved_from_there_Å": 0.13, "initial-state_shift_in_r²SCAN_eV": 0.66, "of_which_the_change_from_the_perfect_film_eV": 0.57, "shift_with_the_hole_eV": {"r²SCAN": 0.43, "LAK": 0.42, "HSE06": 0.44}}, {"line": "Ga 2p of atom 41", "is": "the nearest metal to an H on metal", "neighbours": "O at 1.87, 1.96, 1.97 and 2.00 Å; H at 1.70 Å; nearest metal Ga at 3.04 Å", "from_the_defect_Å": 1.7, "in_the_perfect_film": "O at 1.85, 1.87, 1.96, 2.02 and 2.06 Å; nearest metal Ga at 2.94 Å", "moved_from_there_Å": 0.22, "initial-state_shift_in_r²SCAN_eV": 0.56, "of_which_the_change_from_the_perfect_film_eV": 0.25, "shift_with_the_hole_eV": {"r²SCAN": 0.33, "LAK": 0.36, "HSE06": 0.34}}, {"line": "In 3d of atom 17", "is": "a metal with a share of the trapped electrons", "neighbours": "O at 2.09, 2.15, 2.16 and 2.45 Å; nearest metal Ga at 2.54 Å", "from_the_defect_Å": 2.69, "in_the_perfect_film": "O at 2.11, 2.12, 2.20, 2.23, 2.32 and 2.47 Å; nearest metal Ga at 3.23 Å", "moved_from_there_Å": 0.32, "s_electrons_gained_in_r²SCAN": 0.19, "initial-state_shift_in_r²SCAN_eV": -0.24, "of_which_the_change_from_the_perfect_film_eV": -0.51, "shift_with_the_hole_eV": {"r²SCAN": -0.7, "LAK": -0.72, "HSE06": -0.76}}, {"line": "Ga 2p of atom 61", "is": "a metal with a share of the trapped electrons", "neighbours": "O at 1.85, 1.88 and 1.88 Å; nearest metal In at 2.54 Å", "from_the_defect_Å": 2.83, "in_the_perfect_film": "O at 1.82, 1.86, 1.88 and 1.88 Å; nearest metal Ga at 2.98 Å", "moved_from_there_Å": 1.33, "s_electrons_gained_in_r²SCAN": 0.11, "initial-state_shift_in_r²SCAN_eV": -0.24, "of_which_the_change_from_the_perfect_film_eV": -0.14, "shift_with_the_hole_eV": {"r²SCAN": -0.67, "LAK": -0.77, "HSE06": -0.7}}], "other_atoms_within_4_Å": {"columns": "the atom (and its neighbours), its distance from the defect in Å, its initial-state shift in r²SCAN, and the change in that from the perfect film, in eV", "rows": ["In 9 (5 O and 1 H, was 6 O) 1.99 0.37 0.36", "In 20 (5 O) 2.19 0.35 0.29", "O 147 (In3Ga) 2.27 0.29 0.17", "O 152 (In2Ga2) 2.50 0.51 0.13", "O 136 (In3Ga) 2.70 -0.03 0.25", "O 156 (In2Ga) 2.71 -0.18 -0.05", "O 122 (InGa3, was InGa2) 2.75 0.02 0.19", "O 134 (InGa3) 2.84 0.13 0.07", "O 81 (In3) 3.10 0.18 0.23", "O 158 (Ga3) 3.30 0.57 -0.25", "O 90 (InGa3) 3.56 0.20 0.09", "Ga 39 (5 O) 3.66 -0.08 0.12", "O 135 (In2Ga) 3.73 -0.68 0.05", "In 16 (5 O) 3.75 0.20 0.13", "In 19 (5 O) 3.76 0.30 0.15", "Ga 70 (5 O) 3.77 0.16 0.05", "O 159 (In2Ga2) 3.82 0.55 0.08", "In 5 (5 O) 3.84 0.04 0.16", "Ga 24 (6 O, was 5 O) 3.88 -0.25 0.03", "O 83 (Ga3, was InGa2) 3.91 -0.11 -0.09", "Ga 31 (5 O) 3.93 0.27 0.16", "O 93 (In2Ga, was In3Ga) 3.96 -0.55 -0.23", "In 2 (6 O, was 5 O) 3.99 0.22 0.09"]}, "initial-state_shifts_in_r²SCAN_of_the_cell's_107_O": {"mean_change_from_the_perfect_film_of_the_14_within_4_Å_eV": 0.09, "greatest_eV": {"here": 0.79, "at_the_same_sites_in_the_perfect_film": 0.82}, "number_over_+0.8_eV": {"here": 0, "at_the_same_sites_in_the_perfect_film": 2}}, "rough_addition_to_the_shifts_beside_the_defect_if_it_were_alone,_with_no_background_or_free_carriers,_as_a_point_charge_in_the_film's_calculated_static_permittivity_eV": -0.2, "mean_seconds_for_one_hole_on_16_vCPUs,_with_the_last_two_starting_from_r²SCAN's_orbitals": {"the start in PBEsol": 285, "r²SCAN": 488, "LAK": 599, "HSE06": 2771}, "run_times": ["r²SCAN ground state, with core levels and field gradients, in VASP, 2 runs (180 atoms): 662 to 1,055 s each on 16 vCPUs (AMD EPYC, Intel Xeon).", "single points with a core hole in r²SCAN, then LAK, then HSE06, in VASP, 4 runs (180 atoms): 3,767 to 4,579 s each on 16 vCPUs (AMD EPYC, Intel Xeon).", "LAK ground state, with core levels and field gradients, in VASP (180 atoms): 924 s on 16 vCPUs (AMD EPYC).", "HSE06 ground state, with core levels and field gradients, in VASP (180 atoms): 3,335 s on 16 vCPUs (Intel Xeon)."]}